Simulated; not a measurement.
{"formula": "TlSr2MnCl8", "space_group": "P2/m", "property": "relaxed structure and formation energy", "method": {"name": "r²SCAN+U+rVV10 (U = 1.7 eV on Mn)", "program": "our DFT code", "known_error": "On oxides and halides with a U in our tests, it missed measured formation enthalpies by 0.03 eV per atom and volumes by 2% on average. Its competing phases and elements may have used any of our builds. Put on one zero, their energies agreed within 0.13 meV per atom in nine of ten, but about one magnetic run in fifty ended in another state."}, "notes": ["A learned potential took the relaxation's first steps, and DFT finished it. No distortion of lower symmetry was looked for, except any that an order of spins or orbitals brings, so the crystal may be unstable against one.", "The values with spin–orbit coupling rest on a further run, with no atom moved and the spins started along c. All the others leave it out. In our tests on six compounds, our DFT code and VASP differed by 0.01 eV per atom on average in the coupling's effect on the formation energy.", "The hull is built from a list of measured and predicted phases of these elements, in the same method. Most of those were relaxed by a learned potential and then loosely by DFT, which in a few left the potential's cell as it was.", "The energies of the metals with a U, and of O₂, F₂ and Cl₂, each have a shift that is fitted to measured formation enthalpies.", "A label such as Cl1 counts that element's sites, in the structure's order.", "Our list of phases has no other structure of this formula, so none was compared.", "Its gap is called direct or indirect in the zone of the magnetic cell, which is twice as large as the crystal's primitive cell and folds its bands.", "In our tests on five chlorides and bromides, the gap in r²SCAN with a U was up to 1.5 eV too narrow.", "r²SCAN+U+rVV10 can choose the wrong magnetic order, or give one to a crystal that really has none."], "caution": "Some of these results are doubtful; see the notes after them.", "structure": {"cell": {"a": 6.18, "b": 8.727, "c": 6.616, "beta": 91.84}, "sites": [["Tl", "1a", 0, 0, 0], ["Sr", "2l", 0.5, 0.2615, 0.5], ["Mn", "1b", 0, 0.5, 0], ["Cl", "2m", 0.2641, 0, 0.6277], ["Cl", "2n", 0.2368, 0.5, 0.6699], ["Cl", "4o", 0.2266, 0.3118, 0.132]], "relaxed_in": "r²SCAN+U+rVV10 (U = 1.7 eV on Mn)", "before_relaxation": {"source": "a calculated one from the Alexandria database", "space_group": "P2/m", "cell": {"a": 6.399, "b": 8.821, "c": 6.779, "beta": 92.34}, "sites": [["Tl", "1a", 0, 0, 0], ["Sr", "2l", 0.5, 0.2626, 0.5], ["Mn", "1b", 0, 0.5, 0], ["Cl", "2m", 0.2895, 0, 0.6507], ["Cl", "2n", 0.2579, 0.5, 0.6799], ["Cl", "4o", 0.2067, 0.3151, 0.1446]]}}, "values": {"formation_energy_eV_per_atom": -1.943, "energy_above_hull_meV_per_atom": 141, "band_gap_eV": 0.16, "gap_is_direct": true, "least_direct_gap_eV": 0.16, "density_g_per_cm3": 3.34, "volume_Å3_per_atom": 29.72, "magnetic_order": "antiferromagnetic", "kind_of_order_is_decided_in_this_method": true, "net_moment_μB_per_formula_unit": 0.0, "formation_energy_with_spin_orbit_eV_per_atom": -1.928, "band_gap_with_spin_orbit_eV": 0.15, "dimensions_of_bonding": 3, "is_polar": false, "nearest_neighbours_Å": {"Mn–Cl": 2.31, "Sr–Cl": 2.85, "Tl–Cl": 3.0}, "neighbours": {"Tl": "6 Cl (2 at 3.00 and 4 at 3.17 Å)", "Sr": "6 Cl (2 at 2.85, 2 at 2.89 and 2 at 2.95 Å) [SrCl₆ octahedron, angles 74 to 99°]", "Mn": "6 Cl (4 at 2.31 and 2 at 2.67 Å) [MnCl₆ octahedron, uneven bonds]", "Cl1": "2 Sr at 2.85 Å and 1 Tl at 3.00 Å", "Cl2": "1 Mn at 2.67 Å and 2 Sr at 2.89 Å", "Cl3": "1 Mn at 2.31 Å, 1 Sr at 2.95 Å and 1 Tl at 3.17 Å"}, "lowest_mixture_of_other_formulas": [{"formula": "SrCl2", "space_group": "Pnma", "share_of_atoms": 0.5, "formation_energy_eV_per_atom": -2.857, "structure_is_by_analogy": true}, {"formula": "TlMnCl3", "space_group": "Pnma", "share_of_atoms": 0.208, "formation_energy_eV_per_atom": -1.48, "structure_is_from": "the Materials Project"}, {"formula": "TlCl3", "space_group": "C2/m", "share_of_atoms": 0.167, "formation_energy_eV_per_atom": -0.855, "structure_is_from": "the Materials Project"}, {"formula": "MnCl2", "space_group": "R-3m", "share_of_atoms": 0.125, "formation_energy_eV_per_atom": -1.635, "structure_is_from": "the Materials Project"}], "energy_above_that_mixture_meV_per_atom": 141}, "notes_on_the_results": {"notes": ["Through its 6 Cl, Tl shares edges with 2 Mn, and corners with 8 Sr. Through its 6 Cl, Sr shares edges with 2 Sr, and corners with 4 Tl and 4 Mn. Through its 6 Cl, Mn shares edges with 2 Tl, and corners with 8 Sr.", "The formation energy is relative to hcp Tl, fcc Sr (ferromagnetic in r²SCAN+rVV10, unlike the real metal; the moments lower that metal by about 8 meV per Sr atom), Mn's fitted energy and Cl₂'s fitted energy.", "The SrCl₂ in the mixture lies 9 meV per atom below a measured form, which is in space group Fm-3m (COD 1541509).", "Occupations of the d shells' natural orbitals, out of 1 for each spin, with U = 1.7 eV on Mn: Mn, majority 1.00 × 3, 0.99, 0.59 and minority 0.24, 0.13, 0.08, 0.05 × 2.", "The electrons with a U may settle in several states, and this is the lowest that a search found in this cell.", "Spin–orbit coupling changes the gap by at most a third, and on average narrows the direct gaps by under a third of the least one, so the bands are taken not to be inverted by it."]}, "run_times": {"relaxation_and_ground_state": ["The learned potential PET-OMat, first guess at the structure, which DFT may not use (12 atoms): 9 s on 4 vCPUs (AMD EPYC).", "Our DFT code, r²SCAN+U+rVV10 single point, 2 runs (12 atoms, 24 k-points, spin-polarised): 17 to 19 s each on 4 vCPUs (Intel Xeon).", "Our DFT code, r²SCAN+U+rVV10 single point, 15 runs (spin-polarised, light settings): from 9 s to 37 s (both of those: 24 atoms, 12 k-points) on 16 vCPUs, summing to 4.9 min.", "Our DFT code, r²SCAN+U+rVV10 search for the lowest filling of the orbitals, 2 runs (spin-polarised, light settings): 44 s (12 atoms, 8 k-points) and 53 s (24 atoms, 5 k-points) on 4 vCPUs (Intel Xeon).", "Our DFT code, r²SCAN+U+rVV10 relaxation, 5 runs (spin-polarised): from 25 s (12 atoms, 60 k-points, 8 steps) to 88 s (24 atoms, 120 k-points, 4 steps) on 16 vCPUs (Intel Xeon), summing to 4.2 min.", "Our DFT code, r²SCAN+U+rVV10 single point with band energies, 3 runs (24 atoms, spin-polarised): from 20 s (16 k-points, bands at 12 k-points) to 96 s (120 k-points, bands at 29 k-points) on 16 vCPUs (Intel Xeon), summing to 3.4 min.", "Our DFT code, r²SCAN+U+rVV10+SOC single point with band energies, 2 runs (24 atoms, 16 k-points): 47 s (with a search for the band edges over many further k-points) and 56 s (bands at 12 k-points) on 16 vCPUs (Intel Xeon).", "Together these used 4.0 vCPU-hours."]}}